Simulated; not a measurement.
{"series": "the step X• + NH₃ → X–NH₂ + H (X is the site's own atom), at the dangling bonds in a stack of SiO₂ on Si(001) (model 3)", "what_changes": "the site", "about": "These values are gathered from the members' own records, and the series may have further members that aren't given here. A pair of members is compared in the methods that have both. The methods disagree on it if two put it in opposite orders, each by more than any stated margin, and it's otherwise too close to tell if one is within that margin. Signs are counted likewise. A percentage is null where the mean size is within the margin. Agreement between methods doesn't show that they're right.", "quantities": [{"quantity": "the reverse barrier, in eV", "methods_and_checks": ["Plane-wave PAW DFT, with waves that fade out about a cutoff of 510 eV and end at 561, the one k-point (¼, ¼, ¼) and 0.01 eV of Gaussian smearing. A learned potential proposed each route, and r²SCAN and HSE06 each relaxed its ends and its elastic band, unless a member's note says otherwise. The other hybrids are single points on HSE06's path, and the other functionals on r²SCAN's. Each member has its own lowest route, so the partner atoms can differ, as well as what the series changes. A route has a start and an end. Each is this route's own local minimum, with the reactants or the products side by side, and their lowest form can lie well under it. A site alone was relaxed once from the clean stack's structure, with no search for lower forms. Against 10 measured activation energies of H₂'s reaction with dangling bonds and of the H's loss, with zero-point terms, HSE06 was 0.35 eV off on average (16% of their size). That missed our marks, but beat predicting no change between like cases. The others' mean misses were: HISS 0.36 eV (17%), r²SCAN 0.39 eV (18%). At the Si and Ge of a channel, its barriers counted from H₂ in the gas were on average 0.33 eV too low (21%), and its energies to free an H atom 0.48 eV too high (18%). Some of the measured barriers count from H₂ dissolved in the oxide, which could move that first error by 0.1 eV (6%) either way. Those are all in Si, SiGe, SiC or SiO₂, and no other material's, passivant's or step's energy was checked. On SiO₂ on Si(001) (model 3): The disorder of so small a cell leaves a built-in field of about 0.5 V/nm in the film, in HSE06, which shifts its levels with depth."], "members": [{"member": "a dangling bond on Si, backed by three O, at H113, 3.6 Å into the amorphous SiO₂ from interface 2, Si(001) under SiO₂", "note": "In HSE06 and r²SCAN the step between the relaxed ends differs from its name, as Si112–N209 is bonded at both ends. In r²SCAN another route's end, with the products placed otherwise, lies 1.12 eV under this one's, so the barrier from there is that much higher.", "HSE06": 0.41, "HISS": 0.57, "LC-ωPBE": 0.58, "r²SCAN": 0.27, "r²SCAN+rVV10": 0.26, "RPBE": 0.17}, {"member": "a dangling bond on Si, backed by three Si, at H110, 0.8 Å into the Si from interface 2, Si(001) under SiO₂", "note": "In HSE06 and r²SCAN the step between the relaxed ends differs from its name, as Si7–N209 is bonded at both ends. In HSE06 and r²SCAN the H that is given off ends bonded to Si7 and Si15, and not as a free atom. In r²SCAN another route's end, with the products placed otherwise, lies 0.18 eV under this one's, so the barrier from there is that much higher.", "HSE06": 0.72, "HISS": 0.87, "LC-ωPBE": 0.78, "r²SCAN": 0.75, "r²SCAN+rVV10": 0.74, "RPBE": 0.59}], "agreement": {"margin": 0.05, "all methods": {"on_each_member's_sign": {"agree": 2, "disagree": 0}, "on_each_pair's_order": {"agree": 1, "disagree": 0}}, "HISS against HSE06": {"on_each_member's_sign": {"agree": 2, "disagree": 0}, "on_each_pair's_order": {"agree": 1, "disagree": 0}, "mean_difference": 0.155, "mean_absolute_difference_as_percent_of_the_mean_size": 27.4, "mean_absolute_difference_in_changes_between_members_as_percent_of_their_mean_size": 3.2}, "LC-ωPBE against HSE06": {"on_each_member's_sign": {"agree": 2, "disagree": 0}, "on_each_pair's_order": {"agree": 1, "disagree": 0}, "mean_difference": 0.115, "mean_absolute_difference_as_percent_of_the_mean_size": 20.4, "mean_absolute_difference_in_changes_between_members_as_percent_of_their_mean_size": 35.5}, "r²SCAN against HSE06": {"on_each_member's_sign": {"agree": 2, "disagree": 0}, "on_each_pair's_order": {"agree": 1, "disagree": 0}, "mean_difference": -0.055, "mean_absolute_difference_as_percent_of_the_mean_size": 15.0, "mean_absolute_difference_in_changes_between_members_as_percent_of_their_mean_size": 54.8}, "r²SCAN+rVV10 against HSE06": {"on_each_member's_sign": {"agree": 2, "disagree": 0}, "on_each_pair's_order": {"agree": 1, "disagree": 0}, "mean_difference": -0.065, "mean_absolute_difference_as_percent_of_the_mean_size": 15.0, "mean_absolute_difference_in_changes_between_members_as_percent_of_their_mean_size": 54.8}, "RPBE against HSE06": {"on_each_member's_sign": {"agree": 2, "disagree": 0}, "on_each_pair's_order": {"agree": 1, "disagree": 0}, "mean_difference": -0.185, "mean_absolute_difference_as_percent_of_the_mean_size": 32.7, "mean_absolute_difference_in_changes_between_members_as_percent_of_their_mean_size": 35.5}}}, {"quantity": "the top's height over the separated reactants, with the site neutral, any molecule in the gas and any carrier at the band edge of Si, in eV", "methods_and_checks": ["Plane-wave PAW DFT, with waves that fade out about a cutoff of 510 eV and end at 561, the one k-point (¼, ¼, ¼) and 0.01 eV of Gaussian smearing. A learned potential proposed each route, and r²SCAN and HSE06 each relaxed its ends and its elastic band, unless a member's note says otherwise. The other hybrids are single points on HSE06's path, and the other functionals on r²SCAN's. Each member has its own lowest route, so the partner atoms can differ, as well as what the series changes. A route has a start and an end. Each is this route's own local minimum, with the reactants or the products side by side, and their lowest form can lie well under it. A site alone was relaxed once from the clean stack's structure, with no search for lower forms. Against 10 measured activation energies of H₂'s reaction with dangling bonds and of the H's loss, with zero-point terms, HSE06 was 0.35 eV off on average (16% of their size). That missed our marks, but beat predicting no change between like cases. The others' mean misses were: HISS 0.36 eV (17%), r²SCAN 0.39 eV (18%). At the Si and Ge of a channel, its barriers counted from H₂ in the gas were on average 0.33 eV too low (21%), and its energies to free an H atom 0.48 eV too high (18%). Some of the measured barriers count from H₂ dissolved in the oxide, which could move that first error by 0.1 eV (6%) either way. Those are all in Si, SiGe, SiC or SiO₂, and no other material's, passivant's or step's energy was checked. On SiO₂ on Si(001) (model 3): The disorder of so small a cell leaves a built-in field of about 0.5 V/nm in the film, in HSE06, which shifts its levels with depth."], "members": [{"member": "a dangling bond on Si, backed by three O, at H113, 3.6 Å into the amorphous SiO₂ from interface 2, Si(001) under SiO₂", "note": "In HSE06 and r²SCAN the step between the relaxed ends differs from its name, as Si112–N209 is bonded at both ends. In r²SCAN another route's end, with the products placed otherwise, lies 1.12 eV under this one's, so the barrier from there is that much higher.", "HSE06": 0.36, "HISS": 0.38, "LC-ωPBE": 0.46, "r²SCAN": 0.06, "r²SCAN+rVV10": -0.17, "RPBE": 0.6}, {"member": "a dangling bond on Si, backed by three Si, at H110, 0.8 Å into the Si from interface 2, Si(001) under SiO₂", "note": "In HSE06 and r²SCAN the step between the relaxed ends differs from its name, as Si7–N209 is bonded at both ends. In HSE06 and r²SCAN the H that is given off ends bonded to Si7 and Si15, and not as a free atom. In r²SCAN another route's end, with the products placed otherwise, lies 0.18 eV under this one's, so the barrier from there is that much higher.", "HSE06": 1.42, "HISS": 1.54, "LC-ωPBE": 1.65, "r²SCAN": 1.17, "r²SCAN+rVV10": 0.93, "RPBE": 1.81}], "agreement": {"margin": 0.05, "all methods": {"on_each_member's_sign": {"agree": 1, "disagree": 1}, "on_each_pair's_order": {"agree": 1, "disagree": 0}}, "HISS against HSE06": {"on_each_member's_sign": {"agree": 2, "disagree": 0}, "on_each_pair's_order": {"agree": 1, "disagree": 0}, "mean_difference": 0.07, "mean_absolute_difference_as_percent_of_the_mean_size": 7.9, "mean_absolute_difference_in_changes_between_members_as_percent_of_their_mean_size": 9.4}, "LC-ωPBE against HSE06": {"on_each_member's_sign": {"agree": 2, "disagree": 0}, "on_each_pair's_order": {"agree": 1, "disagree": 0}, "mean_difference": 0.165, "mean_absolute_difference_as_percent_of_the_mean_size": 18.5, "mean_absolute_difference_in_changes_between_members_as_percent_of_their_mean_size": 12.3}, "r²SCAN against HSE06": {"on_each_member's_sign": {"agree": 2, "disagree": 0}, "on_each_pair's_order": {"agree": 1, "disagree": 0}, "mean_difference": -0.275, "mean_absolute_difference_as_percent_of_the_mean_size": 30.9, "mean_absolute_difference_in_changes_between_members_as_percent_of_their_mean_size": 4.7}, "r²SCAN+rVV10 against HSE06": {"on_each_member's_sign": {"agree": 1, "disagree": 1}, "on_each_pair's_order": {"agree": 1, "disagree": 0}, "mean_difference": -0.51, "mean_absolute_difference_as_percent_of_the_mean_size": 57.3, "mean_absolute_difference_in_changes_between_members_as_percent_of_their_mean_size": 3.8}, "RPBE against HSE06": {"on_each_member's_sign": {"agree": 2, "disagree": 0}, "on_each_pair's_order": {"agree": 1, "disagree": 0}, "mean_difference": 0.315, "mean_absolute_difference_as_percent_of_the_mean_size": 35.4, "mean_absolute_difference_in_changes_between_members_as_percent_of_their_mean_size": 14.2}}}]}